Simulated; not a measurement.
{"formula": "V4GeC2P", "space_group": "P-6m2", "property": "Bader charges", "method": {"name": "r²SCAN, with Bader's analysis of the density", "program": "our DFT code", "known_error": "In our tests on over 100 crystals, our DFT code's and VASP's mean charges of an element differed by 0.01 e in the median, and by about 0.3 e at most, in perchlorates, where our DFT code's match a calculation with all the electrons."}, "notes": ["Sites are numbered by element in the order of the structure's list, and are given only where an element's atoms differ by 0.05 e or more.", "A Bader charge is not an oxidation state: in a salt it's usually smaller, and in an alloy it also counts how the atoms share the space.", "Our own script averages the atoms' charges, and gives any maximum of the density on a bond between two like atoms of a non-metal or metalloid to those atoms.", "Electrons between the atoms, as in an electride, count as an atom's unless the density has a maximum there."], "structure": {"cell": {"a": 3.029, "c": 11.461}, "sites": [["V", "2g", 0, 0, 0.3567], ["V", "2h", "1/3", "2/3", 0.1699], ["Ge", "1a", 0, 0, 0], ["C", "2i", "2/3", "1/3", 0.2596], ["P", "1d", "1/3", "2/3", 0.5]], "relaxed_in": "r²SCAN", "starting_structure": "a calculated one from the Open Quantum Materials Database"}, "values": {"mean_charges_e": {"V": 1.33, "Ge": -0.77, "C": -1.75, "P": -1.07}, "charges_of_unlike_sites_e": {"V1": 1.37, "V2": 1.29}, "mean_basin_volumes_Å3": {"V": 8.6, "Ge": 18.6, "C": 10.9, "P": 16.3}}, "ground_state": {"method": "r²SCAN", "program": "our DFT code", "energy_above_hull_meV_per_atom": 7, "magnetic_order": "none"}, "run_times": {"this_property": ["Our DFT code, r²SCAN single point with Bader charges (8 atoms, 1,280 k-points): 23 s on 4 vCPUs (AMD EPYC)."]}}